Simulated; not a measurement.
{"formula": "AgC3N2H6S", "space_group": "P-1", "property": "one free layer's structure and bands, and the energy to peel it off the crystal", "method": {"name": "r²SCAN+rVV10, with HSE06 for the gap that is marked so", "program": "dft", "known_error": "In our tests its exfoliation energies lay within the wide scatter of measurements for three crystals and 35% under the one measurement for a fourth, the gaps of 11 monolayers were on average a fifth narrower than tunnelling spectra give on a substrate (which itself narrows them), and the ionisation energies of three dichalcogenides were within 0.15 eV of the usual values on a substrate, so that with the narrow gaps their affinities came out 0.4 to 0.6 eV too large, while wide-gap BN's ionisation energy was 1.5 eV too small. Those tests were all without HSE06."}, "notes": ["The layers touch through hydrogen atoms and may be held by hydrogen bonds, which hold none of the crystals in our tests.", "Here k is in the reciprocal vectors of the layer's cell.", "The layer's values leave out spin–orbit coupling.", "The shortest contact between the crystal's layers is N–H.", "The layer was relaxed with about 14 Å of vacuum between its images, keeping its symmetry, and wasn't tested for distortions or unstable vibrations. Its cell is converged to about 0.3% by its stress, with any steps made between relaxations in fixed cells.", "The space group and the ground state are the bulk crystal's, as are the sizes of the errors in the later notes, though their warnings about the method hold for the layer too.", "The remaining notes are on the crystal's structure and ground state.", "r²SCAN+rVV10 puts Cu's and Ag's filled d levels too high, so such a compound's gap is typically 0.6 to 1.1 eV too narrow, and can close."], "caution": "Some of these results are doubtful; see the notes after them.", "values": {"exfoliation_energy_meV_per_Å2": 18.6, "exfoliation_energy_meV_per_atom": 29, "layer_band_gap_eV": 3.48, "layer_gap_is_direct": false, "layer_least_direct_gap_eV": 3.78, "layer_valence_top_at": "k = (0.5, 0)", "layer_conduction_bottom_at": "Γ", "layer_band_gap_hse06_eV": 4.34, "layer_ionisation_energy_eV": 4.98, "layer_electron_affinity_eV": 1.51, "layer_magnetic_order": "none", "layer_thickness_between_outermost_nuclei_Å": 6.15, "layer_strain_when_freed_percent": {"least": -2.8, "greatest": 3.8}, "layer_spacing_in_the_crystal_Å": 6.7, "shortest_contact_between_layers_Å": 2.3}, "structure": {"free_layer": {"layer_group_in_its_standard_setting": "p-1", "cell": {"a": 6.114, "b": 7.321, "gamma": 112.31}, "columns": ["element", "x", "y", "height_Å"], "atoms": [["Ag", 0.9506, 0.1273, -1.002], ["Ag", 0.0494, 0.8727, 1.002], ["C", 0.4645, 0.4455, -1.913], ["C", 0.3739, 0.9323, -1.675], ["C", 0.524, 0.4267, -0.46], ["C", 0.476, 0.5733, 0.46], ["C", 0.6261, 0.0677, 1.675], ["C", 0.5355, 0.5545, 1.913], ["N", 0.2092, 0.4028, -2.085], ["N", 0.5798, 0.0038, -1.771], ["N", 0.4202, 0.9962, 1.771], ["N", 0.7908, 0.5972, 2.085], ["H", 0.1689, 0.3896, -3.073], ["H", 0.5071, 0.3389, -2.512], ["H", 0.5705, 0.594, -2.282], ["H", 0.172, 0.5201, -1.767], ["H", 0.7111, 0.4474, -0.411], ["H", 0.4229, 0.2753, -0.121], ["H", 0.5771, 0.7247, 0.121], ["H", 0.2889, 0.5526, 0.411], ["H", 0.828, 0.4799, 1.767], ["H", 0.4295, 0.406, 2.282], ["H", 0.4929, 0.6611, 2.512], ["H", 0.8311, 0.6104, 3.073], ["S", 0.0837, 0.8276, -1.573], ["S", 0.9163, 0.1724, 1.573]], "relaxed_in": "r²SCAN+rVV10"}, "bulk_crystal": {"cell": {"a": 5.909, "b": 6.994, "c": 7.371, "alpha": 73.72, "beta": 70.31, "gamma": 81.85}, "sites": [["Ag", "2i", 0.0287, 0.1491, 0.1051], ["C", "2i", 0.3915, 0.7541, 0.1337], ["C", "2i", 0.4621, 0.0629, 0.4116], ["C", "2i", 0.4997, 0.7169, 0.6337], ["N", "2i", 0.2424, 0.6766, 0.6912], ["N", "2i", 0.3988, 0.2592, 0.9345], ["H", "2i", 0.1904, 0.7002, 0.5679], ["H", "2i", 0.2215, 0.5295, 0.7613], ["H", "2i", 0.2708, 0.0466, 0.4383], ["H", "2i", 0.3956, 0.3421, 0.4953], ["H", "2i", 0.4381, 0.9907, 0.7216], ["H", "2i", 0.4358, 0.3632, 0.242], ["S", "2i", 0.0977, 0.7668, 0.2354]], "relaxed_in": "r²SCAN+rVV10", "starting_structure": "a measured one from the Crystallography Open Database"}}, "ground_state": {"method": "r²SCAN+rVV10", "program": "dft", "energy_above_hull_meV_per_atom": 168, "magnetic_order": "none"}, "notes_on_the_results": {"notes": ["In the search for a better stacking of the layers, at least one stacking formed or broke a bond as its atoms relaxed, and is counted as it was before that.", "Where the edges lie is less sure than the gap, since other valleys may come close.", "In HSE06, by the DFT code, at the same positions and without spin–orbit coupling, the layer's gap is 4.34 eV, indirect by 0.32 eV. The crystal's gap in HSE06 is 4.41 eV."]}, "run_times": {"this_property": ["r²SCAN+rVV10 single point, 12 runs (26 atoms): from 5 s to 9 s (both of those: 48 k-points) on 16 vCPUs (AMD EPYC), summing to 84 s.", "r²SCAN+rVV10 relaxation in a fixed cell, 10 runs (26 atoms): from 11 s (12 k-points, cell with vacuum, 6 steps) to 23 s (48 k-points, 15 steps) on 16 vCPUs (AMD EPYC), summing to 2.6 min.", "r²SCAN+rVV10 single point with band energies, 2 runs (26 atoms, 16 k-points, cell with vacuum): 17 s (bands at 43 k-points) and 20 s (bands at 67 k-points) on 16 vCPUs (AMD EPYC).", "HSE06 single point with band energies (26 atoms, 9 k-points, bands at 4 k-points, cell with vacuum): 16 s on 32 vCPUs (AMD EPYC).", "HSE06 single point with band energies (26 atoms, 24 k-points, bands at 2 k-points): 17 s on 16 vCPUs (AMD EPYC).", "Together these used 88 vCPU-minutes."]}}